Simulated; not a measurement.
{"formula": "BaMoF6", "space_group": "P-1", "property": "dielectric response", "method": {"name": "r²SCAN+U (U = 2.7 eV on Mo) finite displacements for the vibrations and the Born charges, by forces and Berry phases, and HSE06 perturbation theory for the electronic permittivity, at 0 K, in its magnetic order", "program": "dft", "known_error": "In our tests of this method on magnetic insulators in which HSE06 gave a value, most of them with a U, the electronic permittivity was typically 5% from the measured one (12 crystals, whose mean errors reached 10%), and the static one typically 7% (15, many measured at room temperature, whose mean errors reached 21%), but no tested crystal had a moment on a 4d or 5d metal."}, "notes": ["Perturbation theory here doesn't take r²SCAN with spin, so the electronic permittivity is HSE06's, on the same structure.", "The indices and the reflectance, at normal incidence, hold well below the gap and above the vibrations, and the polarisability is by Clausius and Mossotti's relation. A single permittivity is a mean over directions, and the single index and the reflectance follow from the mean electronic permittivity. The principal indices are listed lowest first, and the birefringence is their spread.", "Tensors have x along a and y in the plane of a and b, and a Born tensor is that of the atom at its site's listed position, with a row for each direction of the field. An element's sites are numbered in the structure's order.", "The listed frequencies are harmonic, at Γ and transverse, with each degenerate set given once. Stability away from Γ wasn't calculated.", "The remaining notes are on the crystal's structure and ground state.", "The gap in r²SCAN+U may be too narrow, but a U on Mo or W can also open a gap in a crystal that is really a metal.", "r²SCAN+U can choose the wrong magnetic order, or give one to a crystal that really has none.", "With a U, an order of the d orbitals can distort a crystal far more than it really does."], "caution": "The crystal's structure or ground state is in some doubt; see the notes after the results.", "structure": {"cell": {"a": 4.779, "b": 4.976, "c": 5.019, "alpha": 96.97, "beta": 97.14, "gamma": 97.62}, "sites": [["Ba", "1a", 0, 0, 0], ["Mo", "1h", 0.5, 0.5, 0.5], ["F", "2i", 0.1662, 0.5687, 0.2698], ["F", "2i", 0.2682, 0.1707, 0.5674], ["F", "2i", 0.4355, 0.7395, 0.8339]], "relaxed_in": "r²SCAN+U (U = 2.7 eV on Mo)", "starting_structure": "a calculated one, made by putting other elements into a structure from the Materials Project or the Crystallography Open Database and relaxing it with the learned potential PET-OMat"}, "values": {"static_permittivity": 9.09, "electronic_permittivity": 2.48, "ionic_permittivity": 6.61, "refractive_index": 1.57, "principal_refractive_indices": [1.554, 1.563, 1.607], "birefringence": 0.053, "reflectance_below_the_gap": 0.05, "electronic_polarisability_Å3_per_formula_unit": 9.17, "static_permittivity_tensor": [[9.12, 0.39, 1.01], [0.39, 9.21, -0.32], [1.01, -0.32, 8.94]], "electronic_permittivity_tensor": [[2.48, 0.05, 0.06], [0.05, 2.49, 0.05], [0.06, 0.05, 2.48]], "born_charges_e": [{"site": "Ba", "mean": 2.82, "tensor": [[2.91, -0.05, 0.05], [0.08, 2.77, -0.04], [-0.04, 0.07, 2.76]]}, {"site": "Mo", "mean": 4.29, "tensor": [[4.25, 0.39, 0.4], [0.21, 4.45, 0.13], [0.53, 0, 4.19]]}, {"site": "F1", "mean": -1.18, "tensor": [[-1.43, 0.26, -0.68], [0.27, -0.98, 0.25], [-0.66, 0.25, -1.13]]}, {"site": "F2", "mean": -1.18, "tensor": [[-1.03, -0.62, 0.12], [-0.63, -1.63, 0.24], [0.1, 0.27, -0.88]]}, {"site": "F3", "mean": -1.19, "tensor": [[-1.12, 0.2, 0.34], [0.21, -1.0, -0.53], [0.32, -0.56, -1.46]]}], "infrared_active_frequencies_cm-1": [94, 101, 110, 169, 193, 207, 215, 247, 288, 480, 528, 533], "permittivity_that_each_adds": [1.77, 1.39, 1.78, 0.2, 0.01, 0.12, 0.15, 0.08, 0.11, 0.35, 0.32, 0.33], "other_optical_frequencies_cm-1": [98, 134, 158, 217, 227, 275, 493, 517, 609], "highest_polar_longitudinal_frequency_cm-1": 638}, "ground_state": {"method": "r²SCAN+U", "program": "dft", "energy_above_hull_meV_per_atom": 0, "magnetic_order": "ferromagnetic", "kind_of_order_is_decided_in_this_method": false}, "notes_on_the_results": {"notes": ["Of the 6.61 that the ions add to the mean permittivity, 1.78 comes from the vibration at 110 cm⁻¹ (kinetic energy 58% Ba, 31% F and 11% Mo), 1.77 from that at 94 cm⁻¹ (59% Ba, 27% F and 14% Mo) and 1.39 from that at 101 cm⁻¹ (60% Ba, 23% F and 18% Mo). The polar vibrations' mean frequency, weighted by what each adds and taken over inverse squares, is 114 cm⁻¹.", "The lowest optical vibration's kinetic energy is 59% Ba, 27% F and 14% Mo, and the highest one's 100% F.", "The structure's symmetry forbids piezoelectricity.", "For comparison, the crystal was relaxed again and calculated wholly in PBEsol, with a U of 4.38 eV on Mo. Its volume there is 0.3% smaller. Its gap on the k-mesh is then 2.10 eV. That gives a mean electronic permittivity of 2.67 and a static one of 10.9, with the lowest vibration at 76 cm⁻¹. That relaxation, and any run in PBEsol with phonons or Berry phases, count in this record's times, but not in its values.", "The remaining notes are on the crystal's structure and ground state.", "The crystal's relaxation began in space group R-3m with 8 atoms in the primitive cell, and didn't keep that symmetry.", "The magnetic order is undecided, since the lowest states are too close to rank with confidence.", "The gap depends on the order: in r²SCAN+U and on the same k-points, another state, with opposed spins and no net moment, has a gap that is 0.09 eV wider."]}, "run_times": {"this_property": ["r²SCAN+U finite-difference Γ-point phonons with their ground state (8 atoms, 144 k-points, spin-polarised): 1.8 min on 16 vCPUs (AMD EPYC).", "r²SCAN+U single point with Berry-phase polarisation, 25 runs (8 atoms, 6×6×6 k-mesh, spin-polarised): 9 to 27 s each on 16 vCPUs (AMD EPYC), summing to 6.9 min.", "HSE06 single point (8 atoms, 40 k-points, spin-polarised): 60 s on 16 vCPUs (AMD EPYC).", "HSE06 DFPT permittivity and Born charges with their ground state (8 atoms, 40 k-points, further k-points of its own for the field's response, spin-polarised): 2.4 min on 16 vCPUs (AMD EPYC).", "PBEsol+U single point, 4 runs (8 atoms, spin-polarised): from 7 s (48 k-points, light settings) to 15 s (90 k-points) on 4 vCPUs (AMD EPYC), summing to 41 s.", "PBEsol+U search for the lowest filling of the orbitals, 2 runs (8 atoms, 3×3×3 k-mesh, spin-polarised, light settings): 7 to 36 s each on 4 vCPUs (AMD EPYC).", "PBEsol+U relaxation, 2 runs (8 atoms, spin-polarised): 16 s (90 k-points, 10 steps) and 17 s (360 k-points, 2 steps) on 16 vCPUs (AMD EPYC).", "PBEsol+U single point with band energies, 3 runs (8 atoms, 360 k-points, spin-polarised): from 10 s (bands at 15 k-points) to 13 s (bands at 262 k-points) on 16 vCPUs (AMD EPYC), summing to 34 s.", "PBEsol+U DFPT Γ-point phonons, permittivity and Born charges with their ground state (8 atoms, 144 k-points, further k-points of its own for the field's response, spin-polarised): 73 s on 16 vCPUs (AMD EPYC).", "Together these used 3.9 vCPU-hours."]}}